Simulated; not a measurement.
{"material": "HfO2 with Sr on 6.25% of the cation sites and W on 6.25% of the cation sites, stress-free", "wanted": "its permittivity, stiffness and piezoelectric constants", "series": ["Fluorite oxides with 2 Sr on cation sites and 2 W on cation sites, in a cell of 32 formula units, stress-free: the host changes", "HfO2 with 2 X on cation sites and 2 W on cation sites, in a cell of 32 formula units, stress-free: the element X changes", "HfO2 with n Sr on cation sites and n W on cation sites, in a cell of 32 formula units, stress-free: the number n changes"], "method": "Plane-wave PAW DFT in our DFT code, at 0 K, in a neutral periodic cell of 32 formula units, Hf28Sr2W2O64, with a smooth cutoff centred at 570 eV (510 in HSE06). Structures were searched with the learned potential PET-MAD, and relaxed on the forces of r²SCAN+rVV10. The cations are in one fixed quasi-random arrangement. The search for the tetragonal phase leans against forms in which Hf and Zr lose their eighth bond, so such a form can lie lower. The cell's edges are relaxed and its angles held, but for the monoclinic one. Values in r²SCAN, PBEsol, LDA and HSE06 are each relaxed again in that functional, on its own lattice. Gaps are between the last filled and the first empty level on four k-points that include Γ, after a search for lower electronic states. Optical permittivities and Born charges are by perturbation theory, on k-points that our DFT code refines. The ions' harmonic response, the stiffness and the Berry phases are by finite differences on the k-point (¼, ¼, ¼), and in HSE06 on those four points.", "definitions": "Permittivities are relative and at fixed strain, stiffnesses are at fixed field, and piezoelectric constants are the proper ones. All are those of one domain, with no part from moving walls, hopping defects or a change of phase. Axes 1, 2 and 3 are x, y and z, which lie along or near each cell's a, b and c. In the polar phase a is the long axis, and c points along the polarisation as counted from the fluorite structure. The tetragonal phase has a cell like the fluorite's, and its fourfold axis is that of its largest shift, which is usually a. d33f is along c, with the plane across it clamped. A mean is a third of the trace. The effective polar frequency is that at which one vibration with all the Born charges' strength would give the ions' part of the permittivity. The shifts are means along axis 3, for a field or a strain along it, and linearity is tested only there. Coordinations are Hoppe's effective ones.", "known_errors": ["Mean errors of r²SCAN+rVV10 against measurements at room temperature, with marks that were set beforehand: monoclinic and polar fluorites' static permittivity, 17% on 4 values (mark 25%); bulk yttria-stabilised zirconia's static permittivity, 21% on 4 values (mark 20%) and 44% on 1 change with doping, which misses; doped tetragonal and cubic films' static permittivity, 41% on 6 values (mark 25%), which misses; yttria-stabilised zirconia's optical permittivity, 9% on 1 value (mark 10%).", "For HfO2 and its alloys alone, the sizes were off by these amounts: static permittivity −31 to +145% (8 values).", "For ZrO2 and its alloys alone, the sizes were off by these amounts: static permittivity −11 to +27% (6 values); optical permittivity +9% (1 value).", "Laboratories differ by up to about half on these permittivities. Stiffnesses, piezoelectric constants, strained films and uncompensated vacancies weren't checked against measurements.", "Against denser k-meshes, in one or two doped cells, the semilocal permittivities, stiffnesses and e33 moved by 0.2% at most, and the shears' e by under 2%, but the one k-point splits tetragonal HfO2's two equal principal values by up to 6%.", "In 16 polar cells VASP, along our DFT code's patterns of shifts, differed on average by 2.9% in the ions' part of ε33, 3.7% in e33 and 0.6% in C33.", "In 3 doped hafnias, the standard deviation between two or three quasi-random arrangements was 0 to 2% in the monoclinic phase's mean static permittivity, 1 to 5% in the polar one's, 18 to 39% in the tetragonal one's and 7 to 43% in e33.", "In 5 doped zirconias, the standard deviation between two or three quasi-random arrangements was 0 to 1% in the monoclinic phase's mean static permittivity, 1 to 10% in the polar one's, 2 to 7% in the tetragonal one's and 3 to 32% in e33."], "doubts": ["Some of these results are doubtful; see the notes after them."], "phases": {"polar orthorhombic (Pca2₁)": {"mean_static_permittivity": {"r²SCAN+rVV10": 23.5, "r²SCAN": 24.7, "PBEsol": 24.9, "LDA": 23.2, "HSE06": 24.2}, "static_permittivity_11_22_33": {"r²SCAN+rVV10": [20.4, 25.8, 24.1], "r²SCAN": [20.9, 27.4, 25.6], "PBEsol": [21.8, 27.9, 25.1], "LDA": [20.6, 26.0, 23.1], "HSE06": [20.1, 26.8, 25.7]}, "mean_optical_permittivity": {"r²SCAN+rVV10": 4.83, "r²SCAN": 4.79, "PBEsol": 5.25, "LDA": 5.29, "HSE06": 4.47}, "e33_C_per_m2": {"r²SCAN+rVV10": -1.61, "r²SCAN": -1.58, "PBEsol": -1.5, "LDA": -1.59, "HSE06": -1.65}, "e31_C_per_m2": {"r²SCAN+rVV10": -2.11, "r²SCAN": -2.67, "PBEsol": -2.01, "LDA": -1.55, "HSE06": -2.95}, "e32_C_per_m2": {"r²SCAN+rVV10": -1.55, "r²SCAN": -1.68, "PBEsol": -1.47, "LDA": -1.35, "HSE06": -1.73}, "e15_C_per_m2": {"r²SCAN+rVV10": -0.26, "r²SCAN": -0.37, "PBEsol": -0.25, "LDA": -0.15, "HSE06": -0.42}, "e24_C_per_m2": {"r²SCAN+rVV10": 0.67, "r²SCAN": 0.61, "PBEsol": 0.69, "LDA": 0.74, "HSE06": 0.49}, "d33_pm_per_V": {"r²SCAN+rVV10": -2.6, "r²SCAN": -2.0, "PBEsol": -2.4, "LDA": -3.1, "HSE06": -2.1}, "d31_pm_per_V": {"r²SCAN+rVV10": -4.7, "r²SCAN": -7.8, "PBEsol": -4.7, "LDA": -2.4, "HSE06": -9.9}, "d32_pm_per_V": {"r²SCAN+rVV10": -1.5, "r²SCAN": -1.4, "PBEsol": -1.5, "LDA": -1.4, "HSE06": -1.2}, "d15_pm_per_V": {"r²SCAN+rVV10": -3.0, "r²SCAN": -4.7, "PBEsol": -3.1, "LDA": -1.6, "HSE06": -5.8}, "d24_pm_per_V": {"r²SCAN+rVV10": 7.6, "r²SCAN": 7.2, "PBEsol": 8.5, "LDA": 8.6, "HSE06": 5.6}, "d33f_pm_per_V": {"r²SCAN+rVV10": -4.47, "r²SCAN": -4.36, "PBEsol": -4.3, "LDA": -4.42, "HSE06": -4.5}, "C11_C22_C33_GPa": {"r²SCAN+rVV10": [345, 382, 369], "r²SCAN": [301, 373, 370], "PBEsol": [332, 365, 355], "LDA": [380, 388, 369], "HSE06": [275, 373, 373]}, "C23_C13_C12_GPa": {"r²SCAN+rVV10": [127, 105, 135], "r²SCAN": [123, 90, 115], "PBEsol": [125, 106, 132], "LDA": [136, 126, 156], "HSE06": [120, 79, 104]}, "C44_C55_C66_GPa": {"r²SCAN+rVV10": [89, 85, 122], "r²SCAN": [86, 76, 115], "PBEsol": [82, 78, 115], "LDA": [88, 89, 127], "HSE06": [87, 71, 111]}, "Hill_bulk_and_shear_moduli_GPa": {"r²SCAN+rVV10": [203, 106], "r²SCAN": [187, 101], "PBEsol": [197, 99], "LDA": [219, 107], "HSE06": [177, 99]}, "gap_eV": {"r²SCAN+rVV10": 2.88, "r²SCAN": 2.92, "PBEsol": 2.52, "LDA": 2.49, "HSE06": 4.1}, "lattice_constants_A": {"r²SCAN+rVV10": [5.249, 5.051, 5.076], "r²SCAN": [5.269, 5.064, 5.092], "PBEsol": [5.245, 5.05, 5.074], "LDA": [5.195, 5.009, 5.029], "HSE06": [5.271, 5.066, 5.093]}, "what_explains_them_in_r²SCAN+rVV10": {"volume_per_cation_site_A3": 33.64, "density_g_per_cm3": 10.127, "by_element": {"Sr": {"coordination": 6.8, "bond_A": 2.383, "bader_charge_e": 1.59, "mean_born_charge_e": 2.64, "shift_against_O_pm_per_MV_per_cm": 0.86, "shift_against_O_pm_per_percent_of_strain": -2.18}, "Hf": {"coordination": 6.6, "bond_A": 2.129, "bader_charge_e": 2.73, "mean_born_charge_e": 5.24, "shift_against_O_pm_per_MV_per_cm": 0.81, "shift_against_O_pm_per_percent_of_strain": -1.1}, "W": {"coordination": 6.2, "bond_A": 1.967, "bader_charge_e": 3.13, "mean_born_charge_e": 6.61, "shift_against_O_pm_per_MV_per_cm": 0.73, "shift_against_O_pm_per_percent_of_strain": -1.22}, "O": {"coordination": 3.2, "bond_A": 2.116, "bader_charge_e": -1.34, "mean_born_charge_e": -2.58}}, "largest_shear_stress_that_the_held_shape_leaves_GPa": 0.8, "anions'_mean_polar_shift_A": 0.278, "effective_polar_frequency_per_cm": 290, "ions'_part_of_the_permittivity_33": {"linear": 19.4, "between fields of ±1 MV/cm": 19.4}, "with_the_ions_clamped": {"e33_C_per_m2": 0.61, "C33_GPa": 445}, "ions'_part_of_e33_C_per_m2": {"linear": -2.22, "between strains of ±0.5%": -2.22}}, "second_code": {"method": "VASP 6.6.1, in r²SCAN+rVV10 at 600 eV on a shifted 2×2×2 k-mesh, from its own forces, stresses and Berry phases at our DFT code's structure, with the ions free only along our DFT code's patterns of shifts", "ions'_part_of_the_permittivity_33": {"our DFT code": 19.37, "VASP": 18.78}, "e33_C_per_m2": {"our DFT code": -1.61, "VASP": -1.63}, "C33_GPa": {"our DFT code": 369, "VASP": 372}}}, "tetragonal (P4₂/nmc)": {"mean_static_permittivity": {"r²SCAN+rVV10": 27.7, "r²SCAN": 28.6, "PBEsol": 29.4, "LDA": 28.0, "HSE06": 27.2}, "static_permittivity's_principal_values": {"r²SCAN+rVV10": [24.1, 27.6, 31.4], "r²SCAN": [24.8, 28.5, 32.6], "PBEsol": [25.6, 29.6, 32.9], "LDA": [24.4, 28.1, 31.5], "HSE06": [23.7, 27.5, 30.4]}, "mean_optical_permittivity": {"r²SCAN+rVV10": 4.77, "r²SCAN": 4.74, "PBEsol": 5.19, "LDA": 5.23, "HSE06": 4.43}, "Hill_bulk_and_shear_moduli_GPa": {"r²SCAN+rVV10": [216, 76]}, "gap_eV": {"r²SCAN+rVV10": 3.1, "r²SCAN": 3.13, "PBEsol": 2.74, "LDA": 2.69, "HSE06": 4.35}, "lattice_constants_A": {"r²SCAN+rVV10": [5.149, 5.127, 5.113], "r²SCAN": [5.166, 5.141, 5.127], "PBEsol": [5.144, 5.124, 5.113], "LDA": [5.095, 5.078, 5.069], "HSE06": [5.164, 5.141, 5.127]}, "share_of_Hf_and_Zr_with_eight_bonds_of_those_that_vacancies_allow": {"r²SCAN+rVV10": 0.39, "r²SCAN": 0.32, "PBEsol": 0.39, "LDA": 0.43, "HSE06": 0.32}, "what_explains_them_in_r²SCAN+rVV10": {"volume_per_cation_site_A3": 33.74, "density_g_per_cm3": 10.095, "by_element": {"Sr": {"coordination": 7.8, "bond_A": 2.438, "bader_charge_e": 1.59, "mean_born_charge_e": 2.61, "shift_against_O_pm_per_MV_per_cm": 0.74}, "Hf": {"coordination": 6.7, "bond_A": 2.137, "bader_charge_e": 2.74, "mean_born_charge_e": 5.26, "shift_against_O_pm_per_MV_per_cm": 1.07}, "W": {"coordination": 4.6, "bond_A": 1.854, "bader_charge_e": 3.09, "mean_born_charge_e": 6.22, "shift_against_O_pm_per_MV_per_cm": 0.33}, "O": {"coordination": 3.1, "bond_A": 2.109, "bader_charge_e": -1.34, "mean_born_charge_e": -2.58}}, "largest_shear_stress_that_the_held_shape_leaves_GPa": 1.3, "anions'_mean_tetragonal_shift_along_a_b_c_A": [0.22, 0.14, 0.07], "effective_polar_frequency_per_cm": 259, "ions'_part_of_the_permittivity_33": {"linear": 25.2, "between fields of ±1 MV/cm": 25.2}}}, "monoclinic (P2₁/c)": {"mean_static_permittivity": {"r²SCAN+rVV10": 19.2, "r²SCAN": 20.0, "PBEsol": 20.3, "LDA": 19.0, "HSE06": 19.7}, "static_permittivity's_principal_values": {"r²SCAN+rVV10": [15.5, 20.3, 21.6], "r²SCAN": [16.2, 21.1, 22.9], "PBEsol": [16.5, 21.3, 23.0], "LDA": [15.5, 20.0, 21.7], "HSE06": [15.9, 20.4, 22.7]}, "mean_optical_permittivity": {"r²SCAN+rVV10": 4.7, "r²SCAN": 4.65, "PBEsol": 5.09, "LDA": 5.13, "HSE06": 4.33}, "Hill_bulk_and_shear_moduli_GPa": {"r²SCAN+rVV10": [160, 91]}, "gap_eV": {"r²SCAN+rVV10": 2.79, "r²SCAN": 2.77, "PBEsol": 2.42, "LDA": 2.41, "HSE06": 3.93}, "lattice_constants_A": {"r²SCAN+rVV10": [5.265, 5.116, 5.214], "r²SCAN": [5.319, 5.143, 5.205], "PBEsol": [5.284, 5.125, 5.203], "LDA": [5.218, 5.075, 5.17], "HSE06": [5.333, 5.155, 5.191]}, "what_explains_them_in_r²SCAN+rVV10": {"angles_deg": [90.0, 90.0, 99.0], "volume_per_cation_site_A3": 34.68, "density_g_per_cm3": 9.823, "by_element": {"Sr": {"coordination": 6.7, "bond_A": 2.365, "bader_charge_e": 1.58, "mean_born_charge_e": 2.64, "shift_against_O_pm_per_MV_per_cm": 0.44}, "Hf": {"coordination": 6.6, "bond_A": 2.125, "bader_charge_e": 2.72, "mean_born_charge_e": 5.18, "shift_against_O_pm_per_MV_per_cm": 0.57}, "W": {"coordination": 6.2, "bond_A": 1.969, "bader_charge_e": 3.13, "mean_born_charge_e": 6.76, "shift_against_O_pm_per_MV_per_cm": 0.63}, "O": {"coordination": 3.3, "bond_A": 2.116, "bader_charge_e": -1.34, "mean_born_charge_e": -2.56}}, "largest_shear_stress_that_the_held_shape_leaves_GPa": 1.4, "effective_polar_frequency_per_cm": 326, "ions'_part_of_the_permittivity_33": {"linear": 15.5, "between fields of ±1 MV/cm": 15.5}}}}, "changes": {"from": "HfO2, stress-free", "the polar phase's mean static permittivity": {"r²SCAN+rVV10": 2.6, "r²SCAN": 3.1, "PBEsol": 2.6, "LDA": 2.1, "HSE06": 3.4, "methods_agree_on_the_sign": "yes"}, "the polar phase's e33, in C/m²": {"r²SCAN+rVV10": -0.21, "r²SCAN": -0.31, "PBEsol": -0.16, "LDA": -0.12, "HSE06": -0.35, "methods_agree_on_the_sign": "yes"}, "the polar phase's d33 with its plane clamped, in pm/V": {"r²SCAN+rVV10": -1.05, "r²SCAN": -1.26, "PBEsol": -0.88, "LDA": -0.78, "HSE06": -1.39, "methods_agree_on_the_sign": "yes"}, "the tetragonal phase's mean static permittivity": {"r²SCAN+rVV10": -51.9, "r²SCAN": -93.5, "PBEsol": -56.0, "LDA": -28.2, "HSE06": -54.1, "methods_agree_on_the_sign": "yes"}, "the monoclinic phase's mean static permittivity": {"r²SCAN+rVV10": 1.9, "r²SCAN": 2.4, "PBEsol": 2.1, "LDA": 1.5, "HSE06": 2.7, "methods_agree_on_the_sign": "yes"}}, "r²SCAN+rVV10_structure_of_the_polar_phase": {"cell_A": [[10.497, 0.0, 0.0], [0.0, 10.101, 0.0], [0.0, 0.0, 10.151]], "fractional_positions": {"Sr": "0.9902 0.9952 0.9973; 0.4902 0.4994 0.5016", "Hf": "0.9821 0.9910 0.4999; 0.0150 0.7564 0.7475; 0.0141 0.7592 0.2507; 0.9879 0.4911 0.0000; 0.9852 0.4910 0.4996; 0.0185 0.2563 0.7440; 0.0200 0.2597 0.2521; 0.7651 0.9891 0.7530; 0.7668 0.9901 0.2502; 0.7376 0.7613 0.0065; 0.7320 0.7645 0.5031; 0.7680 0.4938 0.2456; 0.7298 0.2566 0.0031; 0.7365 0.2529 0.4961; 0.4826 0.9899 0.9993; 0.4851 0.9929 0.5049; 0.5103 0.7615 0.7495; 0.5166 0.7613 0.2481; 0.4837 0.4943 0.0001; 0.5123 0.2569 0.7506; 0.2635 0.9878 0.7503; 0.2619 0.9891 0.2464; 0.2324 0.7536 0.9965; 0.2305 0.7600 0.4981; 0.2655 0.4883 0.7502; 0.2671 0.4942 0.2498; 0.2322 0.2573 0.0010; 0.2358 0.2577 0.5015", "W": "0.7678 0.4879 0.7512; 0.5140 0.2596 0.2523", "O": "0.8601 0.8380 0.8653; 0.8788 0.8556 0.6238; 0.8683 0.8580 0.3774; 0.8677 0.8414 0.1353; 0.9282 0.5755 0.8069; 0.8080 0.5833 0.5848; 0.9300 0.5908 0.3224; 0.8151 0.5847 0.0656; 0.8532 0.3605 0.8683; 0.8862 0.3570 0.6248; 0.8626 0.3600 0.3752; 0.8862 0.3568 0.1223; 0.9212 0.0979 0.7955; 0.8114 0.0875 0.5623; 0.9290 0.0957 0.3229; 0.8010 0.0979 0.0821; 0.6170 0.8813 0.8766; 0.6294 0.9138 0.6270; 0.6174 0.8951 0.3769; 0.6295 0.8999 0.1246; 0.6890 0.6344 0.8149; 0.5743 0.6875 0.5812; 0.6795 0.6530 0.3290; 0.5710 0.6604 0.0688; 0.6181 0.3988 0.8710; 0.6555 0.3858 0.6378; 0.6143 0.3760 0.3571; 0.6295 0.3913 0.1247; 0.6719 0.1509 0.8347; 0.5629 0.1690 0.5672; 0.6722 0.1582 0.3157; 0.5548 0.1670 0.0844; 0.3670 0.8563 0.8771; 0.3820 0.8589 0.6274; 0.3667 0.8649 0.3751; 0.3875 0.8550 0.1233; 0.4342 0.5922 0.8213; 0.3018 0.6029 0.5863; 0.4252 0.5983 0.2966; 0.3145 0.5833 0.0625; 0.3697 0.3569 0.8805; 0.3706 0.3416 0.6341; 0.3708 0.3397 0.3617; 0.3921 0.3507 0.1299; 0.4307 0.0890 0.8194; 0.3160 0.0860 0.5652; 0.4408 0.1033 0.3112; 0.3152 0.0856 0.0672; 0.1286 0.8785 0.8619; 0.1291 0.8943 0.6213; 0.1128 0.8970 0.3732; 0.1450 0.8773 0.1327; 0.1695 0.6432 0.8281; 0.0559 0.6641 0.5654; 0.1793 0.6575 0.3241; 0.0597 0.6607 0.0690; 0.1120 0.3853 0.8761; 0.1310 0.3976 0.6242; 0.1198 0.3947 0.3773; 0.1366 0.4068 0.1243; 0.1788 0.1531 0.8255; 0.0685 0.1614 0.5677; 0.1854 0.1562 0.3237; 0.0780 0.1776 0.0861"}}, "notes_on_the_results": {"doubts": ["In every method the tetragonal cell has distorted with the cell's own period, and only 32 to 43% of the Hf and Zr that could have eight bonds keep them. That can halve its permittivity."]}, "run_times": ["one phase's search with PET-MAD, and its r²SCAN+rVV10 relaxations in our DFT code, 6 runs (96 atoms): 201 to 903 s each on 8 vCPUs (AMD EPYC, Intel Xeon).", "r²SCAN+rVV10 relaxations and responses to fields and strains, for 3 phases, in our DFT code (96 atoms): 3,594 s on 16 vCPUs (AMD EPYC).", "the phases relaxed again in r²SCAN, in our DFT code, with steps from PET-MAD (96 atoms): 286 s on 8 vCPUs (Intel Xeon).", "r²SCAN relaxations and responses to fields and strains, for 3 phases, in our DFT code (96 atoms): 2,344 s on 16 vCPUs (AMD EPYC).", "the phases relaxed again in PBEsol, in our DFT code, with steps from PET-MAD (96 atoms): 144 s on 8 vCPUs (AMD EPYC).", "PBEsol relaxations and responses to fields and strains, for 3 phases, in our DFT code (96 atoms): 3,400 s on 16 vCPUs (Intel Xeon).", "the phases relaxed again in LDA, in our DFT code, with steps from PET-MAD (96 atoms): 361 s on 8 vCPUs (Intel Xeon).", "LDA relaxations and responses to fields and strains, for 3 phases, in our DFT code (96 atoms): 2,284 s on 16 vCPUs (Intel Xeon).", "HSE06 relaxations and responses to fields and strains, for 3 phases, in our DFT code (96 atoms): 536 s on one H100."]}